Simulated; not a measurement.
{"formula": "FeGe2", "space_group": "P4/mmm", "property": "magnetic ground state among collinear orders", "method": {"name": "r²SCAN", "program": "dft", "known_error": "On metals of V to Ni other than oxides and halides in our tests, it told rightly whether a magnet has a net moment or is an antiferromagnet in 82 of 96, made strong magnets' net moments 14% too large on average, and gave moments to 13 of 22 that have no magnetic order. Its competing phases and elements may have used any of our builds. Put on one zero, their energies agreed within 0.13 meV per atom in nine of ten, but about one magnetic run in fifty ended in another state."}, "notes": ["The moments are spins alone, and a site's is that within a sphere whose radius is about 0.4 of its atom's shortest bond.", "Moments that are too large can reverse the polarisation's sign, as they do in iron.", "r²SCAN puts the magnetic metals Cr, Fe and Co too low in energy beside many of their compounds, so one that has been made can seem unstable, most of all where that element is among its competing phases.", "In our tests r²SCAN made most magnetic metals' net moments too large, a few by over half. A weak moment can be several times too large, and even a large one may not be real."], "caution": "Some of these results are doubtful; see the notes after them.", "values": {"magnetic_order": "ferromagnetic", "kind_of_order_is_decided_in_this_method": true, "net_moment_μB_per_formula_unit": 1.84, "magnetisation_T": 0.47, "site_moments_μB": {"Fe": 2.0, "Ge": -0.04}, "spin_polarisation_at_fermi_level_percent": -7, "list_of_orders": [{"order": "parallel spins", "energy_meV_per_magnetic_atom": 0}, {"order": "spins opposed in none of the Fe–Fe pairs at 2.91 Å, none at 4.12 Å and half at 5.42 Å", "energy_meV_per_magnetic_atom": 4.9}, {"order": "spins opposed in all of the Fe–Fe pairs at 2.91 Å, none at 4.12 Å and none at 5.42 Å", "energy_meV_per_magnetic_atom": 24}, {"order": "spins opposed in none of the Fe–Fe pairs at 2.91 Å, none at 4.12 Å and all at 5.42 Å", "energy_meV_per_magnetic_atom": 31}]}, "measured": ["Measured on FeGe2 (tetragonal Al2Cu type, I4/mcm): ordered moment 1.2 μB (for Fe).", "Measured on FeGe2 (I4/mcm): ordered moment 1.2 μB (for Fe)."], "structure": {"cell": {"a": 2.912, "c": 5.41}, "sites": [["Fe", "1a", 0, 0, 0], ["Ge", "2h", 0.5, 0.5, 0.2685]], "relaxed_in": "r²SCAN", "starting_structure": "a calculated one from the Alexandria database"}, "ground_state": {"method": "r²SCAN", "program": "dft", "energy_above_hull_meV_per_atom": 179}, "notes_on_the_results": {"notes": ["By their coarse meshes of k-points, the list's energies can be several meV off.", "The polarisation is averaged over about 0.1 eV, and is negative since it favours the minority spin.", "Another structure of this formula, one from the Materials Project in space group I4/mcm, lies 49 meV per atom below the crystal.", "This is the lowest state found from 13 collinear starts. The list's distances and energies, per Fe, are from rougher runs with fewer k-points, on the structure relaxed from parallel spins. With the two compared states relaxed and with the full k-points, the best other state of short period (spins opposed in all of the pairs at 2.91 Å, none at 4.12 Å and none at 5.42 Å) lies 9.2 meV per Fe higher. An order that turns over less often, as with two layers up and two down, or unevenly, as with one spin in four, lies closer to parallel spins, at +6.1 meV per Fe with the full k-points, but isn't counted as the best other state. The list leaves out further states, from +43 up."]}}